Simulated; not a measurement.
{"film": "amorphous In–Zn oxide (In:Zn = 1:5)", "defect": "one added H", "method": "Plane-wave PAW DFT in our DFT code, at the one k-point (¼, ¼, ¼) and at the film's own fixed lattice. r²SCAN found the structures, with the middle of a smooth cutoff at 330 eV in the searches and then at 540 eV. HSE06, DD-PBE0 and HISS are single points at those structures, at 510 eV. DD-PBE0 has 1/ε∞ = 0.253 of exact exchange, by the film's calculated ε∞, and HISS is a double range-separated hybrid. An even number of electrons was relaxed without spin, and then tested for a lower magnetic state in r²SCAN, but in the hybrids only at saddles with a narrow gap. \"HSE06, relaxed\" is no single point, but has each structure converged again in HSE06. At each charge DFT relaxed starting structures about the site, and for a full shell that stayed there a learned potential proposed more. The lowest form at the site was taken, which needn't be the lowest in the cell. Where hops were searched, it then settled, step by step, into any lower minimum that it reaches with its electrons kept, either over less than 0.2 eV or, if that minimum is no hop away, by a way no higher than its lowest hop. Values are for the settled form unless they say otherwise. H was searched throughout one sphere, of radius 3.5 Å about an O, so its forms lie at different places. At +1 it's a hydroxyl. At −1 it was searched as H⁻ on metal, and separately as a hydroxyl beside two electrons that metals trap within 4.2 Å of the H, and a level takes the lower of those in each method unless it says otherwise. That second search mostly began by drawing two metals together as the O between them made way. It had no learned potential, hops or settling, so how fast its form arises is unknown, and charge 0 wasn't started from it. A formation energy has the Fermi level at the conduction edge, counts O from ½O₂ and H from ½H₂ at rest, and has Kumagai and Oba's correction for a charge's images. A level (q/q′) is the Fermi level at which those charges tie. Levels are counted from the same method's conduction edge in the perfect cell, with its atoms at rest, so a negative one is in the gap and a positive one in the band. A hop moves an O or H by over 1.5 Å to another site, or changes what an H is bonded to. It keeps any trapped electrons at every minimum and saddle on its way, and in r²SCAN has a barrier back of at least 0.15 eV. Its barrier is r²SCAN's highest saddle over the start, with no zero-point energy or correction for images. Where it has several, those within 0.1 eV of that one were tested too, and some lower ones, as where its prefactor is large. Its rate adds the waiting time over any of them that lengthens the wait by a quarter or more in some method. An untested one may still be the slowest. A rate is along that one way, and counts no time in any minimum but the start. A hop's end may fall further. A single hop may be undone, so these aren't the activation energies of diffusion. Rates are from harmonic transition-state theory with quantum modes and no thermal expansion, times Skodje and Truhlar's tunnelling factor for a parabolic barrier. A prefactor is one saddle's rate divided by exp(−barrier/kT), so it includes the zero-point energy, which the barrier leaves out. Every method's rate has r²SCAN's prefactor, in which any other mode within 15 cm⁻¹ of zero counts as 15. A site that has no such form, as one that traps nothing, has no value. A hop is a site's lowest of its sort in r²SCAN, even where the defect would sooner ionise. A site has no value where none of that sort was converged, and may have none where its search suggests a lower one, so those that have one needn't be typical. Nor has it one in a method in which the hop is shallow, with a filled level at its start or a counted saddle over the conduction edge or within 0.3 eV of it. Two sites of a cell that give the same values, as where they lead to one form, count once. Each quantity is over the sites that have it in all the methods shown, and a method that lacks over a fifth of its sites isn't shown. Sites are grouped by the metals about the vacant site, the hydroxyl's O or the hydride, and for a level about the O that was taken out.", "film's_making": "The film is modelled by 6 cubic, periodic and stoichiometric cells of 150 atoms, with no surface and no hydrogen of their own. A learned potential cooled each from a melt, at 30 K/ps from 1,900 to 700 K, at no pressure. Most compositions were cooled more slowly, but those like this one then tend to crystallise. 2 more of this film's cells were dropped for beginning to crystallise. r²SCAN relaxed the cells to zero pressure, though a cube keeps a shear stress of about 1 GPa, and aged them: it put a vacancy (neutral, and +2) or a proton at each O, or a hydride beside each metal atom, relaxed, undid that and relaxed again, and kept any form that was over 0.04 eV lower with no O–O or metal–metal bond. A wider search can still find lower ones. A sputtered or ALD film isn't made so, and its structure may differ.", "known_errors": {"levels": "At 34 sites r²SCAN's search was repeated with twice the effort and another seed. Of their 60 forms, 49 kept their energy within 0.05 eV. Seven came out lower, by up to 0.4 eV (about 30% of r²SCAN's gap), and four higher, by up to 0.75. Forms in five compositions were relaxed again in cells eight times as large, in r²SCAN at the lower cutoff and with no new search. Some bare vacancies then gave their electrons to the band, and fell by 0.4 to 1.5 eV (30% of r²SCAN's gap or more), so the small cell can hold forms that a film wouldn't. They were all three neutral ones whose filled level lay within 0.3 eV of the conduction edge, three of 13 from there to 0.7, and seven of nine at +1 within 0.6, but none of 13 deeper forms. With electrons kept at the defect, 39 levels moved by 0.05 eV (root mean square; 4% of that gap), and 81 formation energies by 0.06, but 20 others, in which more than five atoms move over 0.5 Å, by 0.18 (15%). At the same structures, 16 r²SCAN levels differed in VASP by 0.04 eV, and 40 formation energies by 0.07 (root mean squares; 3 and 5% of the gap). From each method's conduction edge, 29 levels lay on average 0.57 eV higher in r²SCAN than in the RPA with G₀W₀'s edge, and 0.40 higher in HSE06 (19 and 14% of G₀W₀'s gap). DD-PBE0's and HISS's differed from the RPA's by 2 and 5% of it (root mean squares), though their gaps are 17% wider. Those tests were made before the hydroxyl was searched at −1. With about twice the starts its energy stayed within 0.05 eV at 17 of 24 sites, fell at six, by up to 0.3 eV (about 25% of r²SCAN's gap), and rose at one, by 0.4. A site then also starts from the whole cell's other minima, which lowered about one in eight, by a median of 0.3 eV and up to 1.2. Others may be missed by as much. In cells eight times as large, 20 forms with two electrons trapped beside one H were relaxed again too. Five of the nine whose filled level lay over r²SCAN's conduction edge or within 0.3 eV of it gave them to the band, but none of 11 deeper ones. With their electrons kept, their levels moved by 0.05 eV (root mean square; 3% of r²SCAN's gap). With the hydroxyl, 13 r²SCAN levels differed in VASP by 0.02 eV (2% of the gap), and 11 lay on average 0.57 eV over the RPA's, HSE06's 0.36 over, DD-PBE0's 0.04 under and HISS's 0.06 over (19, 12, 1 and 2% of G₀W₀'s gap). The correction for images puts its whole charge at the H, which by a model of two point charges lowers its level by about 0.02 eV.", "hops": "At 34 sites r²SCAN's search was repeated with twice the effort and another seed. Of their 50 lowest barriers, 37 stayed within 0.05 eV. The rest moved by a median of 24%, and three several-fold, mostly as the defect began in another form. At the full cutoff and with opposite finite differences, 12 hops' r²SCAN prefactors moved by 0.08 of a decade (root mean square; 20%), but the harmonic approximation itself wasn't tested. Converged again in cells eight times as large, in r²SCAN at the lower cutoff, 61 barriers moved by 0.10 eV (root mean square; 12% of their mean), and most where the defect rearranges the film widely. Nine more had saddles whose filled level lay over r²SCAN's conduction edge or within 0.3 eV of it, and at least four of those ionised. Even with their electrons kept at the defect, the nine fell by 25% on average (17% in HSE06 at those structures), and two by over 75%. At the same structures, 31 r²SCAN barriers differed in VASP by 0.05 eV (root mean square; 6%). Against the RPA at the same structures, 36 barriers of defects with H were on average 12% lower in r²SCAN, and 7 to 8% in HSE06 and DD-PBE0, while HISS's scattered by 12%. For 24 of bare vacancies, the root mean square difference was 5% in HSE06 and DD-PBE0, 10% in r²SCAN and 14% in HISS. "}, "lab_check": {"levels": "We found no measured thermodynamic level or formation energy of this defect in an amorphous film, so those and their trends with composition are unchecked. r²SCAN and HSE06 make H a shallow donor in crystalline ZnO, In₂O₃ and β-Ga₂O₃, as H or muonium is observed to be, while DD-PBE0 and HISS put its (+1/−1) level 0.3 eV under β-Ga₂O₃'s conduction edge. In dense amorphous InGaZnO₄ each method makes the lowest H⁺ stabler than the lowest H⁻ up to the conduction edge, in all eight cells, and in HSE06 no neutral atom was stable at any of 58 sites, as measured carriers and muons imply. A hydroxyl beside two trapped electrons, which was searched after that check, is stabler than the cell's lowest H⁺ at the edge in one of them in DD-PBE0 and HISS, and in none in r²SCAN or HSE06. With no bar set, H⁻'s filled level there (at the 50 or so sites where it stood out from the valence band) was on average 27% shallower in HSE06 than a measured state that grows with H but may be OH's, and 3 to 6% deeper in HISS and DD-PBE0. Five of hydrogen's harmonic wavenumbers in crystalline ZnO and In₂O₃ were 5.3% from measured ones in r²SCAN (root mean square, with the stretches' anharmonicity taken out), which just misses our bar of 5%. HSE06's gap of amorphous InGaZnO₄ is 21% under measured ones, and DD-PBE0's and HISS's are 8 to 9% over.", "hops": "We found no measurement of single hops in a film, or of H⁻'s, so only H⁺'s long-range diffusion was tested. For H⁺ in crystalline In₂O₃, HSE06's diffusivity at 450 °C was 6 times the measured one, within our bar of 30 times, but its activation energy was 44% (0.21 eV) too high, which misses our bar of 25%. In amorphous InGaZnO₄, HSE06's diffusivity (a geometric mean of eight cells) was off from four measured ones by a factor of 12 (from the logarithms' root mean square), within the bar of 30, being about 12 times too low at 100 °C and 19 times too high at 400. Its activation energy was 54% (0.44 eV) over the slope through those four, which misses the bar of 25%, and the other methods' were 46 to 68% over. The search was widened after the first comparison, in which HSE06 had a factor of 14 and 61%. The four are from one study, by way of a later paper's figure, of films rich in H whose ratio we took to be 1:1:1, and don't lie on one line: deuterium's slope up to 200 °C is 0.89 eV, and H's from 300 °C is 1.29. In crystalline ZnO, where we set no bar as measured slopes disagree, HSE06's diffusivity at 300 °C was about 85 times two measured ones, which traps may lower. Models of films' anneals and transistors' drift that were built on like calculations have missed their tests against measurements."}, "density_g/cm³": 5.92, "sites": "24 in 6 cells, each chosen at random, apart from its cell's others", "the level (+1/−1) from the conduction edge, in eV": {"sites": 23, "note": "At 15 of those 23 sites it rests on a form that is shallow in r²SCAN, with a filled level over the conduction edge or within 0.3 eV of it, and half or more of such forms ionised in a larger cell."}, "the level (+1/−1) from the conduction edge once each charge has made the most downhill of its lowest few hops, if any, in eV": {"sites": 23, "note": "At 15 of those 23 sites it rests on a form that is shallow in r²SCAN, with a filled level over the conduction edge or within 0.3 eV of it, and half or more of such forms ionised in a larger cell."}, "the formation energy at charge +1, in eV": {"sites": 24}, "the formation energy at charge −1, in eV": {"sites": 23, "note": "At 15 of those 23 sites it rests on a form that is shallow in r²SCAN, with a filled level over the conduction edge or within 0.3 eV of it, and half or more of such forms ionised in a larger cell."}, "the highest filled Kohn–Sham level with over 8% on H, where that is near or over the valence edge, at charge −1, from the conduction edge, in eV": {"sites": 18, "note": "It leaves out any site whose level is buried in the valence band in one of these methods, and so may be too shallow."}, "the trapped electrons' Kohn–Sham level, where it's the highest filled one, at charge −1, from the conduction edge, in eV": {"sites": 24, "note": "It leaves out any site whose level is buried in the valence band in one of these methods, and so may be too shallow. At 21 of those 24 sites it rests on a form that is shallow in r²SCAN, with a filled level over the conduction edge or within 0.3 eV of it, and half or more of such forms ionised in a larger cell."}, "the level (+1/−1) from the conduction edge with H⁻ alone at −1, in eV": {"sites": 23}, "the formation energy at charge −1 with H⁻ alone, in eV": {"sites": 22}, "the energy at charge −1 of the hydroxyl beside trapped electrons, over H⁻'s, in eV": {"sites": 23, "note": "At 20 of those 23 sites it rests on a form that is shallow in r²SCAN, with a filled level over the conduction edge or within 0.3 eV of it, and half or more of such forms ionised in a larger cell."}, "log10 of the rate per second of the lowest hop found at charge +1 (the proton moves to another O), at 100 °C": {"sites": 19}, "log10 of the rate per second of the lowest hop found at charge +1 (the proton moves to another O), at 250 °C": {"sites": 19}, "log10 of the rate per second of the lowest hop found at charge +1 (the proton moves to another O), at 400 °C": {"sites": 19}, "log10 of the rate per second of the lowest hop found at charge −1 (H moves among the metals), at 100 °C": {"sites": 21}, "log10 of the rate per second of the lowest hop found at charge −1 (H moves among the metals), at 250 °C": {"sites": 21}, "log10 of the rate per second of the lowest hop found at charge −1 (H moves among the metals), at 400 °C": {"sites": 21}, "log10 of the rate per second of the lowest hop found at charge −1 (from H on metal to a hydroxyl), at 100 °C": {"sites": 8}, "log10 of the rate per second of the lowest hop found at charge −1 (from H on metal to a hydroxyl), at 250 °C": {"sites": 8}, "log10 of the rate per second of the lowest hop found at charge −1 (from H on metal to a hydroxyl), at 400 °C": {"sites": 8}}